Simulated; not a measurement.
{"formula": "VPt9Zn2", "space_group": "P4/mmm", "property": "magnetic moments under pressure", "method": {"name": "r²SCAN, from cells of slightly less and more volume with the shape and atoms relaxed, at 0 K", "program": "dft", "known_error": "In our tests of r²SCAN on three strongly magnetic metals, the net moment's fall with pressure was within 12% of the measured one in two of them, but three times too small in YFe₂, and in 29 crystals whose d ln m/d ln V was 1 or more, another meta-GGA found no magnetic order in half, and typically differed by a factor of two in the rest."}, "notes": ["The values leave out spin–orbit coupling.", "The remaining notes are on the crystal's structure and ground state.", "r²SCAN can give a metal moments that are too large, or that the real one lacks, and can choose the wrong order."], "caution": "The crystal's structure or ground state is in some doubt; see the notes after the results.", "values": {"log_moment_slope_with_log_volume": 3.58, "hydrostatic_bulk_modulus_GPa": 243}, "structure": {"cell": {"a": 3.892, "c": 11.658}, "sites": [["V", "1a", 0, 0, 0], ["Pt", "1c", 0.5, 0.5, 0], ["Pt", "2e", 0, 0.5, 0.5], ["Pt", "2h", 0.5, 0.5, 0.3322], ["Pt", "4i", 0, 0.5, 0.1633], ["Zn", "2g", 0, 0, 0.3364]], "relaxed_in": "r²SCAN", "starting_structure": "a calculated one from the Alexandria database"}, "ground_state": {"method": "r²SCAN", "program": "dft", "energy_above_hull_meV_per_atom": 0, "magnetic_order": "antiferromagnetic", "kind_of_order_is_decided_in_this_method": false}, "notes_on_the_results": {"notes": ["With 2% less and more volume (steps of 0.02 in ln V), and the shape and atoms relaxed, in the same magnetic order, the pressure changes by +5.12 and −4.58 GPa, which is a bulk modulus of 243 GPa. Each 1% of volume changes a by 0.33% and c by 0.33%.", "The integral of the spin density's size, which is 0.12 μB per atom, changes by −7.03% when squeezed and by +7.30% when stretched, so d ln m/d ln V is 3.58.", "The remaining notes are on the crystal's structure and ground state.", "The magnetic order is undecided, since the lowest states are too close to rank with confidence."]}, "run_times": {"this_property": ["r²SCAN relaxation in a fixed cell, 5 runs (24 atoms, 294 k-points, spin-polarised): from 57 s (1 step) to 4.9 min (4 steps) on 16 vCPUs (Intel Xeon), summing to 13 min."]}}